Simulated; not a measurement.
{"formula": "CoNi2Cu", "space_group": "R-3m", "property": "orbital make-up of the electronic states", "method": {"name": "r²SCAN, with Löwdin's projections of the states", "program": "our DFT code", "known_error": "In our tests on 61 crystals, our DFT code and VASP agreed within 0.05 eV on a centre and 1 point on a share nine times in ten, but another choice of orbitals often changes a share by 10 to 60% of itself, and typically moves a centre by 0.1 eV, or by 0.3 for an early metal's d and 0.7 for a metal's p."}, "notes": ["Our DFT code projects the states on free atoms' orbitals, made orthogonal by Löwdin's method, and our own script averages over energy, so counts and shares are approximate.", "A shell's centre is the mean energy of the middle 80% of its filled states, over all its element's atoms, and its marks are the means around their 10% and 90% points. Its count includes its share of the bonds, so a formally empty shell has one too.", "Energies are from the Fermi level, and states are counted down to −12 eV. A shell may have gaps between its marks, so its centre is a mean and needn't be a level. Weight in a distant band can pull a mark far out, and the centre too.", "Densities of states are of both spins, and are converged to about 5%, except beside narrow peaks and in dips. Those at the Fermi level are averaged over about 0.1 eV, so beside a steep edge they take in its tail.", "The rest of the states lies in shells that aren't named, such as most elements' outer s, or in no orbital, as between the atoms. Most metals' empty p shells aren't projected on, so their neighbours' counts and shares take in part of that weight.", "The remaining notes are on the crystal's structure and ground state.", "r²SCAN puts the magnetic metals Cr, Fe and Co too low in energy beside many of their compounds, so one that has been made can seem unstable, most of all where that element is among its competing phases.", "r²SCAN can give a metal moments that are too large, or that the real one lacks, and can choose the wrong order."], "caution": "The crystal's structure or ground state is in some doubt; see the notes after the results.", "values": {"filled_shells": {"Co 3d": {"electrons_per_atom": 7.7, "centre_eV": -3.01, "lower_mark_eV": -5.1, "upper_mark_eV": -0.9}, "Ni 3d": {"electrons_per_atom": 8.8, "centre_eV": -2.23, "lower_mark_eV": -4.3, "upper_mark_eV": -0.8}, "Cu 3d": {"electrons_per_atom": 9.8, "centre_eV": -3.12, "lower_mark_eV": -4.7, "upper_mark_eV": -1.5}}, "states_at_the_fermi_level_per_eV_per_atom": 0.83, "mean_states_per_eV_per_atom_in_ranges_from_the_fermi_level": {"−1.5 to 0 eV": 1.46, "−0.3 to 0 eV": 0.84, "0 to 0.3 eV": 0.92, "0 to 1.5 eV": 0.71}, "shares_at_the_fermi_level_percent": {"Ni 3d": 52, "Co 3d": 30, "Cu 3d": 4, "the rest": 14}, "states_at_the_fermi_level_per_eV_per_atom_of_its_element": {"Co 3d": 0.99, "Ni 3d": 0.85, "Cu 3d": 0.13}}, "structure": {"cell": {"a": 2.47, "c": 24.481}, "sites": [["Co", "3a", 0, 0, 0], ["Ni", "6c", 0, 0, 0.2515], ["Cu", "3b", 0, 0, 0.5]], "relaxed_in": "r²SCAN", "starting_structure": "a calculated one from the Alexandria database"}, "ground_state": {"method": "r²SCAN", "program": "our DFT code", "energy_above_hull_meV_per_atom": 38, "magnetic_order": "ferromagnetic", "kind_of_order_is_decided_in_this_method": false}, "notes_on_the_results": {"notes": ["Within 1.5 eV of the Fermi level the density of states, per eV and atom and averaged over about 0.1 eV, is highest (2.83) at −1.45 eV. Within 1.5 eV of the Fermi level it is lowest (0.32) at the upper end of that range.", "The remaining notes are on the crystal's structure and ground state.", "The magnetic order is undecided, since the lowest states are too close to rank with confidence."]}, "run_times": {"this_property": ["Our DFT code, r²SCAN single point with density of states (4 atoms, 16×16×16 k-mesh, 31×31×31 k-mesh for the density of states, spin-polarised): 68 s on 16 vCPUs (AMD EPYC)."]}}